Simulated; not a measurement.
{"formula": "CsHgRuCl6", "space_group": "P312", "property": "effective masses", "method": {"name": "r²SCAN+rVV10 without spin–orbit coupling or phonons, as the bare bands' conductivity masses, averaged over each edge's carriers at 300 K", "program": "The DFT code and BoltzTraP2 26.3.1"}, "notes": ["A carrier's mass is the harmonic mean over directions.", "The distance to the next band is the least at one k-point, among the states within 0.1 eV of the edge.", "The masses are averaged over magnetic domains.", "Spin–orbit coupling on its heavy atoms can change the masses markedly.", "The moments are held in their order, which a real crystal may have lost at 300 K. Another order, even of nearly the same energy, can halve or double a heavy mass.", "Values are capped at 50 mₑ. A heavier mass is only rough, and the interpolation's noise can make it far too light.", "The remaining notes are on the crystal's structure and ground state.", "Without a U, the gap in r²SCAN+rVV10 of a compound with moments on an open d shell can be several times too narrow.", "With spin–orbit coupling a gap in r²SCAN+rVV10 is usually too narrow, so it needn't be nearer the real one than the gap without.", "The magnetic orders were compared without spin–orbit coupling, which is strong on Ru, and can change which is lowest.", "r²SCAN+rVV10 can choose the wrong magnetic order, or give one to a crystal that really has none."], "caution": "Some of these results are doubtful; see the notes after them.", "values": {"electron_mass_mₑ": 5.5, "electron_masses_by_direction_mₑ": {"in the ab plane": 3.7, "along c": "over 50"}, "electron_density_of_states_mass_mₑ": 6.1, "effective_density_of_conduction_states_at_300_K_per_cm3": 3.8e+20, "distance_to_the_next_conduction_band_of_its_spin_eV": 1.54, "hole_mass_mₑ": 12, "hole_masses_by_direction_mₑ": {"in the ab plane": 8.6, "along c": "over 50"}, "hole_density_of_states_mass_mₑ": 11, "effective_density_of_valence_states_at_300_K_per_cm3": 8.6e+20, "distance_to_the_next_valence_band_of_its_spin_eV": 0.06}, "structure": {"cell": {"a": 6.618, "c": 7.58}, "sites": [["Cs", "1a", 0, 0, 0], ["Hg", "1d", "1/3", "2/3", 0.5], ["Ru", "1f", "2/3", "1/3", 0.5], ["Cl", "6l", 0.3769, 0.0379, 0.3221]], "relaxed_in": "r²SCAN+rVV10", "starting_structure": "a calculated one from the Alexandria database"}, "ground_state": {"method": "r²SCAN+rVV10", "program": "dft", "energy_above_hull_meV_per_atom": 62, "magnetic_order": "antiferromagnetic", "kind_of_order_is_decided_in_this_method": false}, "notes_on_the_results": {"notes": ["Electrons: 3.68 mₑ in the ab plane and 230 along c, with a harmonic mean of 5.48. Their density-of-states mass, with all bands and valleys, is 6.14 mₑ. At the edge's own wavevector, the next band of its spin lies 1.71 eV higher. Among the states within 0.1 eV of the edge, that vertical distance falls to about 1.54 eV.", "Holes: 8.56 mₑ in the ab plane and 86 along c, with a harmonic mean of 12.2. Their density-of-states mass, with all bands and valleys, is 10.6 mₑ. At the edge's own wavevector, the next band of its spin lies 0.19 eV lower. Among the states within 0.1 eV of the edge, that vertical distance falls to about 0.06 eV.", "The gap of these bands, 0.47 eV, is well under HSE06's, 1.90, so their edges may be other states than the real ones, or have other shapes.", "The magnetic cell is twice as large as the crystal's primitive cell. That folds the bands, so the next band can be the same one, brought from another wavevector.", "The remaining notes are on the crystal's structure and ground state.", "The magnetic order is undecided, since the lowest states are too close to rank with confidence.", "The gap depends on the order: in r²SCAN+rVV10 and on the same k-points, another state, with a net moment of 1.0 μB per formula unit, has a gap that is 0.34 eV narrower."], "on_the_method": {"known_error": "We have no test on magnets or on bands as narrow as its electrons' and holes', whose masses depend strongly on the functional, and whose real carriers often hop as small polarons."}}, "run_times": {"this_property": ["r²SCAN+rVV10 single point with band energies, 4 runs (18 atoms, 96 k-points, spin-polarised): from 75 s (bands at 33 k-points) to 3.1 min (bands at 320 k-points) on 16 vCPUs (Intel Xeon), summing to 9.2 min.", "BoltzTraP2, band interpolation and Boltzmann transport (18 atoms, 8 bands, 214 irreducible k-points): 4 s on 4 vCPUs (Intel Xeon).", "Together these used 2.4 vCPU-hours."]}}